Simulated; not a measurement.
{"formula": "C6H6Cl2N4O2", "space_group": "P-1", "property": "orbital make-up of the electronic states", "method": {"name": "r²SCAN+rVV10, with Löwdin's projections of the states", "program": "our DFT code", "known_error": "In our tests on 61 crystals, our DFT code and VASP agreed within 0.05 eV on a centre and 1 point on a share nine times in ten, but another choice of orbitals often changes a share by 10 to 60% of itself, and typically moves a centre by 0.1 eV, or by 0.3 for an early metal's d and 0.7 for a metal's p."}, "notes": ["Our DFT code projects the states on free atoms' orbitals, made orthogonal by Löwdin's method, and our own script averages over energy, so counts and shares are approximate.", "A shell's centre is the mean energy of the middle 80% of its filled states, over all its element's atoms, and its marks are the means around their 10% and 90% points. Its count includes its share of the bonds, so a formally empty shell has one too.", "What a shell has below the lowest energy that is counted, as in the 2s bands of N, O and F, is left out, so its count can be short.", "Energies are from the valence-band top, and states are counted down to −12 eV. A shell may have gaps between its marks, so its centre is a mean and needn't be a level. Weight in a distant band can pull a mark far out, and the centre too.", "The shares of the highest filled and the lowest empty state are means over any states that are degenerate with them. Those within 0.3 eV can differ, since a flatter band nearby can outweigh that state.", "The rest of the states lies in shells that aren't named, such as most elements' outer s, or in no orbital, as between the atoms.", "The remaining notes are on the crystal's structure and ground state.", "In a crystal of molecules, the gap in r²SCAN+rVV10 was typically 35 to 45% narrower than by G₀W₀ in our tests."], "structure": {"cell": {"a": 7.236, "b": 9.579, "c": 13.288, "alpha": 97.57, "beta": 93.13, "gamma": 90.6}, "sites": [["C", "2i", 0.1097, 0.4906, 0.1553], ["C", "2i", 0.1245, 0.2724, 0.7168], ["C", "2i", 0.1417, 0.8286, 0.7556], ["C", "2i", 0.1456, 0.8558, 0.9227], ["C", "2i", 0.1674, 0.4211, 0.7668], ["C", "2i", 0.1734, 0.1103, 0.574], ["C", "2i", 0.339, 0.005, 0.2363], ["C", "2i", 0.3497, 0.4237, 0.2483], ["C", "2i", 0.3514, 0.3855, 0.0814], ["C", "2i", 0.3552, 0.7731, 0.4368], ["C", "2i", 0.3824, 0.8746, 0.286], ["C", "2i", 0.3868, 0.9318, 0.8451], ["H", "2i", 0.0288, 0.076, 0.567], ["H", "2i", 0.1142, 0.4553, 0.9258], ["H", "2i", 0.1467, 0.4935, 0.7106], ["H", "2i", 0.1918, -0.0014, 0.2134], ["H", "2i", 0.2291, 0.1112, 0.4999], ["H", "2i", 0.2524, 0.0413, 0.6187], ["H", "2i", 0.2479, 0.6944, 0.409], ["H", "2i", 0.314, 0.425, 0.7912], ["H", "2i", 0.3399, 0.813, 0.5162], ["H", "2i", 0.363, 0.0985, 0.292], ["H", "2i", 0.3872, 0.9807, 0.0765], ["H", "2i", 0.4906, 0.7272, 0.4254], ["O", "2i", 0.0479, 0.1818, 0.7555], ["O", "2i", 0.188, 0.2533, 0.6237], ["O", "2i", 0.3346, 0.8936, 0.3825], ["O", "2i", 0.4481, 0.7681, 0.2445], ["N", "2i", 0.0609, 0.4616, 0.8535], ["N", "2i", 0.051, 0.8055, 0.8365], ["N", "2i", 0.1894, 0.485, 0.2491], ["N", "2i", 0.1932, 0.4471, 0.0681], ["N", "2i", 0.3041, 0.8884, 0.7524], ["N", "2i", 0.3061, 0.9217, 0.9336], ["N", "2i", 0.4414, 0.368, 0.1689], ["N", "2i", 0.4426, 0.0144, 0.1483], ["Cl", "2i", 0.0276, 0.7698, 0.6395], ["Cl", "2i", 0.0473, 0.8291, 0.034], ["Cl", "2i", 0.4591, 0.411, 0.3662], ["Cl", "2i", 0.453, 0.3168, 0.9716]], "relaxed_in": "r²SCAN+rVV10", "starting_structure": "a measured one from the Crystallography Open Database"}, "values": {"filled_shells": {"C 2p": {"electrons_per_atom": 2.2, "centre_eV": -5.46, "lower_mark_eV": -8.9, "upper_mark_eV": -2.6}, "H 1s": {"electrons_per_atom": 0.6, "centre_eV": -5.08, "lower_mark_eV": -9.1, "upper_mark_eV": -2.2}, "O 2p": {"electrons_per_atom": 4.4, "centre_eV": -3.41, "lower_mark_eV": -7.1, "upper_mark_eV": -0.7}, "N 2p": {"electrons_per_atom": 3.7, "centre_eV": -3.85, "lower_mark_eV": -9.7, "upper_mark_eV": -0.4}, "Cl 3p": {"electrons_per_atom": 5.0, "centre_eV": -2.75, "lower_mark_eV": -6.2, "upper_mark_eV": -1.3}}, "shares_within_0.3_eV_of_the_valence_band_top_percent": {"N 2p": 74, "O 2p": 12, "C 2p": 6, "H 1s": 3, "Cl 3p": 2, "the rest": 3}, "shares_within_0.3_eV_of_the_conduction_band_bottom_percent": {"C 2p": 52, "N 2p": 34, "Cl 3p": 7, "the rest": 6}, "shares_of_the_highest_filled_state_percent": {"N 2p": 75, "O 2p": 11, "C 2p": 7, "H 1s": 3, "Cl 3p": 1, "the rest": 3}, "shares_of_the_lowest_empty_state_percent": {"C 2p": 52, "N 2p": 34, "Cl 3p": 7, "the rest": 7}}, "ground_state": {"method": "r²SCAN+rVV10", "program": "our DFT code", "energy_above_hull_meV_per_atom": 253, "magnetic_order": "none"}, "run_times": {"this_property": ["Our DFT code, r²SCAN+rVV10 single point with density of states (80 atoms, 36 k-points, 240-point k-mesh for the density of states): 7.9 min on 16 vCPUs (Intel Xeon)."]}}